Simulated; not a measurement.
{"formula": "BaCl2", "space_group": "Fm-3m", "property": "surface energy and band edges", "of": {"face": "(1 1 0)", "termination": "BaCl2, with BaCl2 at 2.58 Å beneath it as cut"}, "method": {"name": "r²SCAN+rVV10 on a slab, with HSE06 for the band edges that are marked so", "program": "dft", "known_error": "In our tests on ten faces, ionisation energies were on average 0.4 eV off in HSE06 and 0.8 in r²SCAN, and up to 1.1 and 1.7 too low (MgO), and seven faces' affinities 0.3 and 0.4 eV off on average, and up to 0.9 and 1.2; the surface energy is untested."}, "notes": ["The band edges are the crystal's own, and leave out the face's states in the gap.", "The cut breaks 10.6 Ba–Cl (3.16 Å) bonds per nm², for the two new faces together.", "The slab is bare and stoichiometric. A learned potential (PET-OMat) chose its cut and starting positions, from which r²SCAN+rVV10 relaxed it, with its middle held. A reconstruction may have been missed.", "The remaining notes are on the crystal's structure and ground state.", "A real form can lie above another if it is made at high pressure or temperature. DFT can also misrank two forms, as r²SCAN puts rutile above anatase, and hcp Co above bcc.", "The gap of a halide in r²SCAN+rVV10 is typically 25 to 35% too narrow, by our tests."], "structure": {"cell": {"a": 7.291}, "sites": [["Ba", "4a", 0, 0, 0], ["Cl", "8c", 0.25, 0.25, 0.25]], "relaxed_in": "r²SCAN+rVV10", "starting_structure": "a measured one from the Crystallography Open Database", "slab": {"atoms": 24, "thickness_A": 20.6, "surface_cell": {"a": 5.16, "b": 7.29, "gamma": 90.0}}}, "values": {"surface_energy_J_per_m2": 0.39, "ionisation_energy_eV": 6.95, "electron_affinity_eV": 0.96, "ionisation_energy_hse06_eV": 7.51, "electron_affinity_hse06_eV": 0.59, "gap_at_face_eV": 5.44, "filled_surface_states_above_valence_top_eV": 0.54, "tensile_surface_stress_averaged_over_directions_N_per_m": 0.3, "outer_atoms_move_out_from_slab_middle_A": {"Ba": -0.2, "Cl": 0.04}}, "ground_state": {"method": "r²SCAN+rVV10", "program": "dft", "energy_above_hull_meV_per_atom": 15, "magnetic_order": "none"}, "notes_on_the_results": {"notes": ["Another cut of this face gives 0.37 J/m².", "The remaining notes are on the crystal's structure and ground state.", "The crystal lies 15 meV per atom above another structure of this formula, a measured one (COD 1528836) in space group Pnma."]}, "run_times": {"this_property": ["The learned potential PET-OMat, first guess at the structure, which DFT may not use (3 atoms): 8 s on 4 vCPUs (Intel Xeon).", "The learned potential PET-OMat, screening and relaxations of candidate slabs, 3 runs (at most 128 atoms): from 26 s (1 face) to 85 s (8 faces) on 16 vCPUs (Intel Xeon), summing to 2.3 min.", "r²SCAN+rVV10 relaxation in a fixed cell, 3 runs (cell with vacuum): from 32 s (12 atoms, 16 k-points, 4 steps) to 1.9 min (36 atoms, 8 k-points, 5 steps) on 4 vCPUs, summing to 4.3 min.", "r²SCAN+rVV10 relaxation in a fixed cell, 5 runs (cell with vacuum): from 8 s (18 atoms, 16 k-points, 2 steps) to 37 s (48 atoms, 8 k-points, 4 steps) on 16 vCPUs (AMD EPYC), summing to 92 s.", "r²SCAN+rVV10 single point, 11 runs: from 5 s (3 atoms, 96 k-points) to 30 s (24 atoms, 12 k-points, cell with vacuum) on 4 vCPUs, summing to 2.5 min.", "r²SCAN+rVV10 single point, 5 runs (cell with vacuum): from 11 s (27 atoms, 9 k-points) to 21 s (48 atoms, 8 k-points) on 16 vCPUs (AMD EPYC), summing to 83 s.", "r²SCAN+rVV10 single point with band energies, 4 runs (cell with vacuum): from 11 s (18 atoms, 16 k-points, bands at 12 k-points) to 49 s (48 atoms, 8 k-points, bands at 18 k-points) on 16 vCPUs (AMD EPYC), summing to 1.9 min.", "r²SCAN+rVV10 single point with band energies (3 atoms, 4×4×4 k-mesh, bands at 1 k-point): 5 s on 4 vCPUs (AMD EPYC).", "HSE06 single point with band energies (3 atoms, 4×4×4 k-mesh, bands at 2 k-points): 6 s on 16 vCPUs (AMD EPYC).", "HSE06 single point, 4 runs (cell with vacuum): from 11 s (12 atoms, 9 k-points) to 46 s (27 atoms, 9 k-points) on 16 vCPUs (AMD EPYC), summing to 1.9 min.", "Together these used 2.9 vCPU-hours.", "These runs were for 4 cuts of its faces together."]}}